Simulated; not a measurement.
{"formula": "Sc2GaGe", "space_group": "Amm2", "property": "optical response and colour of a metal", "method": {"name": "r²SCAN", "program": "dft", "known_error": "In our tests on 21 metals, its reflectance near 633 nm missed the measured one by 4 percentage points in the median, but by 19 to 28 in copper, TiN and AuAl₂, and in an earlier test by 38 in VN."}, "notes": ["The spectrum is that of independent particles, without local fields or spin–orbit coupling. The free electrons' damping isn't calculated, but taken as 0.1 eV. The transitions between bands are smeared by 0.1 eV, and their lifetimes, which would smooth peaks and dips, are left out.", "A reflectance is a flat surface's at normal incidence, and the colour is that of its mirror reflection in daylight. They and ε are means over polarisations. The film is free-standing and has that mean ε, and the sunlight is AM1.5G. The sphere is far smaller than the wavelength, and a value for a range is a mean over photon energy.", "The lowest plasmon is taken as the first energy at which ε₁ rises through zero with an ε₂ under 2, or under 5 if that zero is sharp. The strongest peak of energy loss can lie far higher. Over 8 eV ε₁ often grazes zero, so the plasmon can be many eV wide, and another zero could have counted. Its energy hasn't been tested against measurement."], "values": {"unscreened_plasma_energy_of_free_electrons_eV": 3.63, "least_unscreened_plasma_energy_over_polarisations_eV": 2.23, "polarisation_of_plasmon_and_onset": "along a", "lowest_plasmon_eV": 15.17, "interband_onset_eV": null, "reflectance_percent": {"450 nm": 43, "550 nm": 47, "633 nm": 41, "650 nm": 41}, "permittivity_at_633_nm": {"ε1": 7.3, "ε2": 12}, "interband_ε2": {"0.5 eV": 32, "0.75 eV": 31, "1 eV": 17, "1.25 eV": 9.2, "1.5 eV": 15, "2 eV": 12, "3 eV": 12, "5 eV": 12}, "colour_CIELAB": {"L*": 73, "a*": -5, "b*": 2, "C*": 6}, "sunlight_absorbed_by_an_opaque_piece_percent": 52, "daylight_through_a_10_nm_film_percent": 29, "width_of_hyperbolic_range_eV": 0.0, "absorption_of_a_small_sphere_in_water_um2_per_um3": {"400 to 700 nm": 14, "700 to 1350 nm": 8.1}, "mean_interband_ε2_from_800_to_2500_nm": 21}, "structure": {"cell": {"a": 3.801, "b": 4.049, "c": 10.104}, "sites": [["Sc", "2a", 0, 0, 0], ["Sc", "2b", 0.5, 0, 0.2755], ["Ga", "2a", 0, 0, 0.7224], ["Ge", "2b", 0.5, 0, 0.5542]], "relaxed_in": "r²SCAN", "starting_structure": "a calculated one, made by putting other elements into a structure from the Materials Project or the Crystallography Open Database and relaxing it with the learned potential PET-OMat"}, "ground_state": {"method": "r²SCAN", "program": "dft", "energy_above_hull_meV_per_atom": 1, "magnetic_order": "none"}, "notes_on_the_results": {"notes": ["The free electrons' plasma energy is 3.63 eV (4.9 along a, 2.2 along b and 3.2 along c). The plasmon is given for light polarised along a, where the crystal conducts best. That polarisation's ε₁ first rises through zero at 1.18 eV, but with an ε₂ of 9.9 that is too damped to count as a plasmon. The lowest zero that is sharp, or has little loss, is the plasmon at 15.17 eV.", "Up to 8 eV, the mean ε₂ of the transitions between bands has local peaks of 17 at 2.3 eV and 13 at 4.6 eV. For light polarised along a, the ε₂ of the transitions between bands is already over 1 at 0.3 eV, the lowest energy that is looked at, so no onset is given. A clear window, in which it stays under 1 just above the plasmon, is looked for only where the plasmon lies under 5 eV.", "At 633 nm, depending on the polarisation, it reflects 45% along a, 38% along b and 40% along c, a contrast of 7 points.", "Between 0.5 and 5 eV, a small sphere of it in water absorbs with its most prominent peak at 1.21 eV, where its cross-section for each volume is 11 μm² per μm³ and ε is −4.2 + 10i for the polarisation that absorbs most. By 5 eV that cross-section has risen further, to 42. The sphere's plasmon needs ε₁ near −3.5 and a small ε₂.", "From 4.68 eV to 5.38 eV, ε₁ is negative for one polarisation and positive for another, and that is the widest of several such stretches. But to count as hyperbolic it has to be larger in size than ε₂ in both, and no such range is 0.05 eV wide. Within that stretch it comes nearest at 5.20 eV, where ε is −2.4 + 11i along a, 1.9 + 12i along b and −1.4 + 10i along c."]}, "run_times": {"this_property": ["r²SCAN single point with independent-particle optics (4 atoms, 864 k-points, 34 empty bands): 13 min on 4 vCPUs (AMD EPYC)."]}}